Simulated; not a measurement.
{"formula": "Li4P4O8N4H4·4H2O", "space_group": "P-1", "property": "large polarons", "method": {"name": "r²SCAN, by Fröhlich's model and Feynman's solution of it, from the band masses, the Born charges and the vibrations at Γ", "program": "dft", "known_error": "In our tests on six simple semiconductors and halides, the electrons' coupling lay within 20% of the value that follows from measurements in five (listed by Devreese, arXiv:cond-mat/0004497) and was half of it in CuCl (whose measured phonon we took from memory), and holes, edges of d or f bands and compounds of Pb, Bi or Po weren't tested."}, "notes": ["Masses are in electron masses, at the polar phonons' energy from each band edge, and α is the Fröhlich coupling. The model leaves out short-range forces, which can trap a carrier whatever its α.", "Here k is in the reciprocal vectors of the cell that is given.", "The remaining notes are on the crystal's structure and ground state.", "The gap in r²SCAN is typically 20 to 30% too narrow, by our tests."], "caution": "Some of these results are doubtful; see the notes after them.", "structure": {"cell": {"a": 4.86, "b": 8.482, "c": 8.788, "alpha": 101.76, "beta": 102.57, "gamma": 94.29}, "sites": [["Li", "2i", 0.1332, 0.1385, 0.501], ["Li", "2i", 0.1904, 0.4307, 0.0739], ["P", "2i", 0.3957, 0.7732, 0.0052], ["P", "2i", 0.4771, 0.9254, 0.7275], ["O", "2i", 0.1357, 0.334, 0.6641], ["O", "2i", 0.2108, 0.6174, 0.9874], ["O", "2i", 0.2469, 0.9707, 0.6056], ["O", "2i", 0.2886, 0.2317, 0.9572], ["O", "2i", 0.3334, 0.4894, 0.3058], ["O", "2i", 0.3161, 0.1795, 0.3363], ["N", "2i", 0.2979, 0.8329, 0.8335], ["N", "2i", 0.3188, 0.9112, 0.1499], ["H", "2i", 0.0268, 0.6047, 0.3354], ["H", "2i", 0.0832, 0.8253, 0.7908], ["H", "2i", 0.1076, 0.9045, 0.1467], ["H", "2i", 0.1773, 0.3035, 0.7676], ["H", "2i", 0.351, 0.384, 0.3354], ["H", "2i", 0.4744, 0.4531, 0.6682]], "relaxed_in": "r²SCAN", "starting_structure": "a calculated one from the Materials Project"}, "values": {"electron_frohlich_coupling": 1.95, "electron_polaron_binding_meV": 174, "electron_polaron_mass_m_e": 0.86, "hole_frohlich_coupling": 13.9, "hole_polaron_binding_meV": null, "hole_polaron_mass_m_e": null, "mean_longitudinal_polar_phonon_meV": 87}, "ground_state": {"method": "r²SCAN", "program": "dft", "energy_above_hull_meV_per_atom": 64, "magnetic_order": "none"}, "notes_on_the_results": {"notes": ["ε∞ is 2.38 and ε₀ is 4.37, and 1/ε∞ − 1/ε₀, as a mean over directions, is 0.191. The longitudinal polar modes that screen most lie between 32 and 165 meV. One mean stands for them only roughly.", "Electrons, at Γ: the conductivity mass is 0.59, and α uses ⟨√m⟩² = 0.60. Summed over the polar modes, α is 1.95, and with a mean phonon of 87 meV the length √(ħ/2mω) is 8.6 Å. The polaron is bound by 174 meV, and its mass is 0.86.", "Holes, at the zone-boundary point k = (0, 0, 0.5): the conductivity mass is 24, and α uses ⟨√m⟩² = 30. Summed over the polar modes, α is 13.93, and with a mean phonon of 87 meV the length √(ħ/2mω) is 1.2 Å. The polaron is bound by 2050 meV, and its mass is 32000. With the band's anisotropy, the coupling is taken to add to the polaron's mass as α = 16.88 would in a round band. By direction and band, the masses run from about 12 to 73 or more, so one mass stands for them only roughly. The polaron's binding and mass count as no value, since so strongly coupled a carrier may well trap itself and hop, which a large polaron's model doesn't describe."]}, "run_times": {"this_property": ["r²SCAN DFPT Γ-point phonons, permittivity and Born charges with their ground state (36 atoms, 36 k-points, further k-points of its own for the field's response): 55 s on 16 vCPUs (AMD EPYC).", "r²SCAN single point with band energies, 2 runs (36 atoms, 36 k-points, bands at 189 k-points): 11 to 14 s each on 16 vCPUs (AMD EPYC).", "Together these used 21 vCPU-minutes."]}}